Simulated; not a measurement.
{"reaction": "Li(OMe) → Li + OMe", "what": "Loss of OMe from methoxolithium as a radical, in the gas", "ligands": {"OMe": "methoxo"}, "about": "Each species is calculated as one uncharged molecule in vacuum, in its lowest form found, whatever its form in a real solid, liquid or vapour. Molecules are chosen to fill series, and some have never been made.", "series": ["Loss of OMe from M(OMe) as a radical, in the gas", "Loss of X from LiX as a radical, in the gas"], "method": {"program": "The DFT code, in Gaussian basis sets, with all electrons and scalar relativity (X2C).", "structures": "Shapes, conformers and spins were searched with the learned potential OrbMol-v2. The lowest few of each spin were then relaxed in PBE0-D3(BJ), which also gave the harmonic vibrations. That used x2c-TZVPPall on C and H, and the energies' basis on other atoms.", "energies": "Single points on those structures, each with a search for lower electronic states, in x2c-TZVPPall (quadruple zeta from K on) with added diffuse functions, and with no counterpoise correction. Open shells are unrestricted, and so is a singlet where that lowers it. Each species has the spin that is lowest in ωB97M-V, which is the main method. ωB97M(2) is a double hybrid.", "CCSD(T)": "On restricted Hartree–Fock orbitals, in x2c-TZVPPall, plus MP2's change on going to x2c-QZVPPall with added diffuse functions. Hf to Hg instead have cc-pwCVTZ-PP and cc-pwCVQZ-PP, with core potentials. The valence is correlated, with any shells just under it, and the rest is frozen. It isn't extrapolated to a complete basis.", "thermal_terms": "An ideal gas at 1 bar, of rigid rotors with PBE0-D3(BJ)'s unscaled harmonic vibrations. The entropy of modes under about 100 cm⁻¹ is damped by Grimme's formula. Only one conformer counts, so entropies and free energies of floppy molecules are rough. All the methods share these terms, and the spin–orbit shift.", "charges_and_bond_orders": "Intrinsic charges and spin populations come from the DFT code's own form of intrinsic atomic orbitals, and bond orders are Wiberg–Mayer indices in similar orbitals.", "spin_orbit_coupling": "Only degenerate radicals' first-order lowering is counted, from their PBE0 orbitals, or for a free atom from the DFT code's built-in PBE atom."}, "check_against_measurements": "This reaction counts as unchecked, as the check had too few cases like it. On 36 measured main-group bond enthalpies (nearly all to H, halogens or alkyls, and none of them to Ga or In), ωB97M-V is off by a mean of 10 kJ/mol (3.1%), and passes the marks that were set beforehand.", "check_of_the_search": "Of 139 random reactions that were searched again, with 2.5 times the effort and other random starts, 0 of 263 species and 2 of 32 saddles came out over 4 kJ/mol lower. The largest fall in a barrier was 41 kJ/mol (13%). The reaction enthalpies moved by a mean of 0.1 kJ/mol (0.04%). That leaves out 1 whose repeat hadn't ended.", "products_less_reactants": {"enthalpy_at_298_K_kJ_per_mol": {"ωB97M-V": 372.9, "PBE0-D3(BJ)": 345.4, "r²SCAN-D4": 347.2, "ωB97M(2)": 368.4, "CCSD(T)": 378.0}, "agreement": "The 5 values agree on its sign. They span 33 kJ/mol, or 9% of ωB97M-V's.", "its_parts_kJ_per_mol": {"ωB97M-V electronic energy": 382.7, "spin–orbit shift": -0.8, "PBE0-D3(BJ) zero-point energy": -12.7, "heating to 298 K": 3.7}, "PBE0-D3(BJ)_entropy_at_298_K_J_per_mol_K": 120, "ωB97M-V_Gibbs_energy_at_1_bar_kJ_per_mol": {"298 K": 337, "500 K": 312, "700 K": 287}, "D3(BJ)_dispersion's_part_of_PBE0's_value_kJ_per_mol": 2.2}, "the_broken_bond_in_PBE0-D3(BJ)": {"ligand": "OMe", "distances_Å": {"Li–O": 1.58}, "bond_order": 0.26, "relaxed_force_constant_N_per_m": 263, "ligand's_intrinsic_charge_e": -0.93, "ligand's_Bader_charge_e": -0.9, "electronic_energy_to_part_the_unrelaxed_fragments_kJ_per_mol": 358, "their_relaxation_afterwards_kJ_per_mol": {"the rest": 0, "the ligand": -5}}, "ceilings_on_the_rate": {"method": "A rough ceiling, as no path was searched: the equilibrium constant, times the rate at which the two products would rejoin if every collision of hard spheres 5 Å across did so, and at most kT/h. A barrier to rejoining, a change of spin or the need to line up makes the real rate lower, perhaps by powers of ten. It's the forward rate alone, in the high-pressure limit, so a small molecule at a reactor's pressure can be far slower, and a surface far faster. The rates aren't checked against measurements, and an error of 10 kJ/mol changes one 8-fold at 300 °C. The methods share their entropies, whose error can be tenfold too, and isn't in the spread.", "200 °C": {"log10_of_the_rate_per_s": {"ωB97M-V": -24.6, "PBE0-D3(BJ)": -21.6, "r²SCAN-D4": -21.8, "ωB97M(2)": -24.1, "CCSD(T)": -25.2}, "spread_across_methods_in_powers_of_ten": 3.6, "in_ωB97M-V": {"set_by": "the products' parting", "ΔH_kJ_per_mol": 374, "log10_of_the_prefactor_of_exp(−ΔH/RT)_per_s": 16.7}}, "300 °C": {"log10_of_the_rate_per_s": {"ωB97M-V": -17.5, "PBE0-D3(BJ)": -15.0, "r²SCAN-D4": -15.1, "ωB97M(2)": -17.1, "CCSD(T)": -17.9}, "spread_across_methods_in_powers_of_ten": 3.0, "in_ωB97M-V": {"set_by": "the products' parting", "ΔH_kJ_per_mol": 375, "log10_of_the_prefactor_of_exp(−ΔH/RT)_per_s": 16.7}}, "400 °C": {"log10_of_the_rate_per_s": {"ωB97M-V": -12.4, "PBE0-D3(BJ)": -10.3, "r²SCAN-D4": -10.4, "ωB97M(2)": -12.1, "CCSD(T)": -12.8}, "spread_across_methods_in_powers_of_ten": 2.5, "in_ωB97M-V": {"set_by": "the products' parting", "ΔH_kJ_per_mol": 375, "log10_of_the_prefactor_of_exp(−ΔH/RT)_per_s": 16.7}}}, "species": [{"species": "Li(OMe)", "name": "methoxolithium", "formula": "CH3LiO", "spin": "singlet", "starts_relaxed": {"by the learned potential": 24, "by DFT, until clearly higher": 3}, "in_PBE0-D3(BJ)": {"bonds_to_the_centre": [{"ligand": "OMe", "count": 1, "distances_Å": {"Li–O": 1.58}, "bond_order": 0.26, "relaxed_force_constant_N_per_m": 263, "ligand's_intrinsic_charge_e": -0.93}], "centre's_charge_e": {"intrinsic": 0.93, "Bader": 0.91}, "dipole_moment_D": 5.28, "highest_filled_level_eV": -5.67, "orbital_gap_eV": 4.67, "zero_point_energy_kJ_per_mol": 108.2, "entropy_at_298_K_J_per_mol_K": 252, "strongest_harmonic_infrared_bands_[cm⁻¹,km/mol]": [[173, 177], [824, 56], [1283, 378], [2915, 200], [2943, 229]], "atoms_Å": "Li 0.000 0.000 0.000; C -0.064 1.537 -2.513; O -0.033 0.824 -1.348; H -0.248 2.613 -2.348; H 0.884 1.472 -3.076; H -0.855 1.193 -3.202"}}, {"species": "Li", "name": "lithium atom", "formula": "Li", "spin": "doublet", "⟨S²⟩_in_ωB97M-V": 0.75, "in_PBE0-D3(BJ)": {"centre's_intrinsic_spin_population": 1.0, "dipole_moment_D": 0.0, "highest_filled_level_eV": -3.81, "orbital_gap_eV": 3.04, "zero_point_energy_kJ_per_mol": 0.0, "entropy_at_298_K_J_per_mol_K": 139, "atoms_Å": "Li 0.000 0.000 0.000"}}, {"species": "OMe", "name": "methoxyl radical", "formula": "CH3O", "smiles": "C[O]", "spin": "doublet", "⟨S²⟩_in_ωB97M-V": 0.754}], "run_times": ["search over shapes, conformers and spins, with the learned potential OrbMol-v2, 2 runs (5 to 6 atoms): 16 to 17 s each on 4 vCPUs (AMD EPYC).", "PBE0-D3(BJ) relaxations and vibrations, in the DFT code, 3 runs (1 to 6 atoms): 8 to 43 s each on 4 vCPUs (AMD EPYC).", "single points in four functionals, with PBE0's charges and bond orders, in the DFT code, 3 runs (1 to 6 atoms): 13 to 27 s each on 4 vCPUs (AMD EPYC).", "CCSD(T) in a triple-zeta basis, and MP2 in a quadruple-zeta one, in the DFT code, 3 runs (1 to 6 atoms): 5 to 16 s each on 4 vCPUs (AMD EPYC).", "PBE0-D3(BJ) single points of the two unrelaxed fragments, in the DFT code (5 atoms): 9 s on 4 vCPUs (AMD EPYC)."]}